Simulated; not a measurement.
{"molecule": "TaF4(OiPr)", "what": "How tetrafluoro(isopropoxo)tantalum ionises, takes up an electron and breaks into ions, in the gas", "formula": "C3H7F4OTa", "ligands": {"OiPr": "isopropoxo"}, "about": "Each species is calculated as one molecule in vacuum, in its lowest form found. Molecules are chosen to fill series, and some have never been made.", "series": ["The ions of TaF4X, in the gas", "Ions by the loss of F from TaF4X, in the gas", "Ions by the loss of X from TaF4X, in the gas"], "method": {"program": "PySCF 2.15.1, with density fitting. Our own code converges most of its orbitals, by direct minimisation, moves the atoms, and does some of its sums in a faster order.", "structures": "Relaxed in ωB97X-D3(BJ) and def2-TZVP (def2-SVP on C and H past 12 atoms), with core potentials beyond Kr, and with diffuse s and p functions for an anion. Differences of its forces gave the harmonic vibrations. Hirshfeld's charges and spins rest on spherical, spin-restricted Hartree–Fock atoms in their ground configurations, with fractional fillings.", "search": "A neutral's shapes, conformers and spins were searched with the learned potential OrbMol-v2, and then with DFT. Each ion was relaxed in its likely spins, first in def2-SVP, from the neutral's structure, from forms that the potential proposed and, with up to 8 atoms, from stretched and bent ones. It's the lowest form that any start reached, even if its bonds changed. Other isomers weren't searched for, and may lie lower.", "energies": "Differences of single points on those structures, with all electrons and scalar relativity (X2C), in x2c-TZVPPall with diffuse s, p and d functions (on H, x2c-TZVPall with a diffuse s). Each electronic state is the lowest found in ωB97X-D3(BJ), and the other methods start from it. Open shells are unrestricted, and so is a singlet where that was found to lower it. The main method is ωB97M-V, whose VV10 term is added after convergence, and B2GP-PLYP is a double hybrid. Each species has the spin that is lowest in ωB97M-V, unless all three other functionals put another lower. PBE0, and r²SCAN more so, tend to spread a hole or an extra electron too widely, which makes such ions too stable. An anion counts only if it holds its electron, in ωB97M-V and at its own structure, since the energy of one that doesn't depends on the basis.", "shared_terms": "Every method's value includes the same spin–orbit shift, from two-component X2C with Boettger's screening, in a split-valence basis, with 30% exact and 70% non-collinear Slater exchange, whose spin part is scaled where a transition metal's spin would otherwise change. In tests that scaling itself lowered a state by up to 0.14 eV (2% of an ionisation energy), and which states had it isn't recorded. The shift can also miss much of a degenerate level's lowering, which matters most in small radicals of heavy metals. Adiabatic values and thresholds are for 0 K, with the same unscaled zero-point energies. Vertical ones have none. An affinity is positive where the anion lies below the neutral.", "neutrals_whose_search_was_refined_in_PBE0-D3(BJ)_in_dft": ["TaF4(OiPr)", "TaF3(OiPr)", "TaF4", "OiPr"]}, "checks_against_measurements": ["On 24 measured vertical ionisation energies of transition metals' compounds (d⁰ and d¹⁰ halides and oxides, metallocenes and two carbonyls), ωB97M-V is off by a mean of 0.22 eV (2.3%), which passes the limit of 5% that was set beforehand, as do its trends. It had no case like this one, so this counts as unchecked.", "On 23 measured adiabatic ionisation energies of transition metals' compounds (small oxides, carbonyls, Cp compounds and three monofluorides), ωB97M-V is off by a mean of 0.22 eV (2.9%), which passes the limit of 5% that was set beforehand, as do its trends. It had no case like this one, so this counts as unchecked.", "On 36 measured adiabatic electron affinities of transition metals' compounds (mostly oxides and carbonyls, with only two halides), ωB97M-V is off by a mean of 0.20 eV (9.8%), which passes the limit of 12% that was set beforehand, as do its trends. It had no case like this one, so this counts as unchecked.", "On 14 measured vertical detachment energies (two thirds of them of metal halides' closed-shell anions), ωB97M-V is off by a mean of 0.13 eV (2.7%), but that is too few to judge. It gave no value for 1 more. Its mean signed error is -2.0%, and its largest is 0.22 eV. Its differences between related molecules are 17% off, and 5 of the 5 that are clearly not zero have the right sign. The other methods' mean errors are PBE0-D3(BJ) 11.1% on 14, r²SCAN-D4 15.0% on 14, B2GP-PLYP-D3(BJ) 5.4% on 14, CCSD(T) 1.2% on 14.", "On 16 measured thresholds of dissociative ionisation (of halomethanes, three hydrides and three carbonyls), ωB97M-V is off by a mean of 0.25 eV (2.1%), which passes the limit of 3% that was set beforehand, as do its trends. It had no case like this one, so this counts as unchecked.", "Vertical affinities and the other thresholds have no check of their own."], "check_of_the_search": "120 of these molecules, of up to 25 atoms, were drawn at random and calculated again from other starts, with twice the search. Of 63 main-group ones, 59 kept their ionisation energies and adiabatic affinity within 0.05 eV (about 0.5% of an ionisation energy), and in 1 a value changed by over 0.2 eV or only one search found the ion. Of 57 with a transition metal, 54 kept their ionisation energies and adiabatic affinity within 0.05 eV (about 0.5% of an ionisation energy), and in none a value changed by over 0.2 eV or only one search found the ion.", "check_in_a_second_code": "Psi4 1.11 repeated ωB97M-V's single points for 56 small molecules drawn at random, from its own first guess and with no search for the electronic state. Of 99 adiabatic ionisation energies and affinities, 88 agree within 0.02 eV (about 0.2% of an ionisation energy, or 1% of an affinity), and 9 differ by over 0.1 eV. In 8 of those Psi4's total energies are the higher, as they would be if it stopped in a higher state. The median difference is 0.3 meV. ", "ionisation": {"vertical_ionisation_energy": {"eV": {"ωB97M-V": 11.87, "PBE0-D3(BJ)": 11.61, "r²SCAN-D4": 11.3, "B2GP-PLYP-D3(BJ)": 12.0}, "agreement": "They agree on its sign, and span 0.70 eV (6% of ωB97M-V's).", "of_which_eV": {"spin–orbit": -0.01}}, "adiabatic_ionisation_energy": {"eV": {"ωB97M-V": 10.18, "PBE0-D3(BJ)": 10.04, "r²SCAN-D4": 9.89, "B2GP-PLYP-D3(BJ)": 10.3}, "agreement": "They agree on its sign, and span 0.41 eV (4% of ωB97M-V's).", "of_which_eV": {"zero-point": -0.07, "spin–orbit": 0.0}}, "the_ion's_relaxation_from_the_neutral's_structure_in_ωB97M-V_eV": -1.64, "the_orbital_that_is_emptied_in_ωB97M-V": {"percent_on": {"O 2p": 45, "C 2p": 36, "F 2p": 7, "H 1s": 5}, "rms_radius_Å": 1.8, "without_that_electron_it_is_a": "doublet"}}, "attachment": {"adiabatic_electron_affinity": {"eV": {"ωB97M-V": 0.82, "PBE0-D3(BJ)": 0.71, "r²SCAN-D4": 0.69, "B2GP-PLYP-D3(BJ)": 0.68}, "agreement": "They agree on its sign, and span 0.14 eV (17% of ωB97M-V's).", "of_which_eV": {"zero-point": 0.06, "spin–orbit": -0.02}}, "anion's_vertical_detachment_energy": {"eV": {"ωB97M-V": 2.09, "PBE0-D3(BJ)": 2.02, "r²SCAN-D4": 1.91, "B2GP-PLYP-D3(BJ)": 1.92}, "agreement": "They agree on its sign, and span 0.18 eV (9% of ωB97M-V's).", "of_which_eV": {"spin–orbit": 0.03}}, "the_extra_electron's_orbital_in_the_relaxed_anion_in_ωB97M-V": {"percent_on": {"Ta 5d": 64, "Ta 6s": 14, "F 2p": 9, "beyond the free atoms' filled and partly filled shells": 7}, "rms_radius_Å": 1.6, "without_that_electron_it_is_a": "singlet"}, "notes": ["At the neutral's structure, TaF4(OiPr)⁻ isn't bound in these calculations, so no vertical affinity is given.", "With its dipole of 4.8 D in ωB97M-V, the neutral may hold an electron very weakly at its own structure, farther out than these bases reach."]}, "breaking": {"a_threshold_is": "The least energy that an electron has to bring, for two parts at rest in their lowest forms. An ion can appear later than that, since no barrier or rate of breaking is calculated, and attachment happens only at the molecule's resonances, which aren't calculated either. A negative threshold means that the step gives out energy. To break a bond into neutrals or an ion pair, an electron usually has to excite the molecule first, which can take several eV more than the energy given. Only the breaks that are listed were calculated, and another, such as one within a ligand or the loss of H2 or HX, may need less.", "breaks": [{"parts": [{"species": "TaF3(OiPr)", "name": "trifluoro(isopropoxo)tantalum", "spins": {"TaF3(OiPr)": "doublet", "TaF3(OiPr)⁺": "singlet", "TaF3(OiPr)⁻": "singlet"}, "in_ωB97M-V_eV": {"adiabatic ionisation energy": 6.43, "adiabatic electron affinity": 1.48}}, {"species": "F", "name": "fluorine atom", "spins": {"F": "doublet", "F⁺": "triplet", "F⁻": "singlet"}, "in_ωB97M-V_eV": {"adiabatic ionisation energy": 17.43, "adiabatic electron affinity": 3.34}}], "thresholds": [{"bond dissociation energy at 0 K": "TaF4(OiPr) → TaF3(OiPr) + F", "eV": {"ωB97M-V": 6.05, "PBE0-D3(BJ)": 5.94, "r²SCAN-D4": 6.14, "B2GP-PLYP-D3(BJ)": 6.11}, "agreement": "They agree on its sign, and span 0.20 eV (3% of ωB97M-V's).", "of_which_eV": {"zero-point": -0.08, "spin–orbit": 0.0}}, {"dissociative ionisation": "e⁻ + TaF4(OiPr) → TaF3(OiPr)⁺ + F + 2 e⁻", "eV": {"ωB97M-V": 12.48, "PBE0-D3(BJ)": 12.31, "r²SCAN-D4": 12.46, "B2GP-PLYP-D3(BJ)": 12.42}, "agreement": "They agree on its sign, and span 0.17 eV (1% of ωB97M-V's).", "of_which_eV": {"zero-point": -0.05, "spin–orbit": -0.03}, "dissociation_energy_of_TaF4(OiPr)⁺_into_these_in_ωB97M-V_eV": 2.31}, {"dissociative ionisation": "e⁻ + TaF4(OiPr) → TaF3(OiPr) + F⁺ + 2 e⁻", "eV": {"ωB97M-V": 23.48, "PBE0-D3(BJ)": 23.37, "r²SCAN-D4": 23.66, "B2GP-PLYP-D3(BJ)": 23.48}, "agreement": "They agree on its sign, and span 0.29 eV (1% of ωB97M-V's).", "of_which_eV": {"zero-point": -0.08, "spin–orbit": 0.0}, "dissociation_energy_of_TaF4(OiPr)⁺_into_these_in_ωB97M-V_eV": 13.3}, {"dissociative attachment": "e⁻ + TaF4(OiPr) → TaF3(OiPr)⁻ + F", "eV": {"ωB97M-V": 4.57, "PBE0-D3(BJ)": 4.69, "r²SCAN-D4": 4.94, "B2GP-PLYP-D3(BJ)": 4.69}, "agreement": "They agree on its sign, and span 0.37 eV (8% of ωB97M-V's).", "of_which_eV": {"zero-point": -0.11, "spin–orbit": 0.02}, "dissociation_energy_of_TaF4(OiPr)⁻_into_these_in_ωB97M-V_eV": 5.39}, {"dissociative attachment": "e⁻ + TaF4(OiPr) → TaF3(OiPr) + F⁻", "eV": {"ωB97M-V": 2.71, "PBE0-D3(BJ)": 2.72, "r²SCAN-D4": 2.85, "B2GP-PLYP-D3(BJ)": 2.76}, "agreement": "They agree on its sign, and span 0.14 eV (5% of ωB97M-V's).", "of_which_eV": {"zero-point": -0.08, "spin–orbit": 0.01}, "dissociation_energy_of_TaF4(OiPr)⁻_into_these_in_ωB97M-V_eV": 3.53}, {"ion pair": "e⁻ + TaF4(OiPr) → TaF3(OiPr)⁺ + F⁻ + e⁻", "eV": {"ωB97M-V": 9.15, "PBE0-D3(BJ)": 9.09, "r²SCAN-D4": 9.17, "B2GP-PLYP-D3(BJ)": 9.06}, "agreement": "They agree on its sign, and span 0.11 eV (1% of ωB97M-V's).", "of_which_eV": {"zero-point": -0.05, "spin–orbit": -0.03}}]}, {"parts": [{"species": "TaF4", "name": "tantalum tetrafluoride", "spins": {"TaF4": "doublet"}, "notes": ["Its ions weren't calculated here."]}, {"species": "OiPr", "name": "isopropoxyl radical", "spins": {"OiPr": "doublet", "OiPr⁺": "singlet", "OiPr⁻": "singlet"}, "in_ωB97M-V_eV": {"adiabatic ionisation energy, to OiPr⁺ (rearranged)": 5.56, "adiabatic electron affinity": 1.72}, "notes": ["OiPr⁺ has 1 stretched or broken C–H bond (1.89 Å) and 1 new O–H contact at a bonding distance (0.98 Å).", "In the search's def2-SVP, the lowest form with the neutral's bonds is a triplet 4.2 eV higher, which may not be a minimum."]}], "thresholds": [{"bond dissociation energy at 0 K": "TaF4(OiPr) → TaF4 + OiPr", "eV": {"ωB97M-V": 4.69, "PBE0-D3(BJ)": 4.6, "r²SCAN-D4": 4.64, "B2GP-PLYP-D3(BJ)": 4.91}, "agreement": "They agree on its sign, and span 0.31 eV (7% of ωB97M-V's).", "of_which_eV": {"zero-point": -0.12, "spin–orbit": 0.01}}, {"dissociative ionisation": "e⁻ + TaF4(OiPr) → TaF4 + OiPr⁺ (rearranged) + 2 e⁻", "eV": {"ωB97M-V": 10.25, "PBE0-D3(BJ)": 10.25, "r²SCAN-D4": 10.32, "B2GP-PLYP-D3(BJ)": 10.51}, "agreement": "They agree on its sign, and span 0.26 eV (3% of ωB97M-V's).", "of_which_eV": {"zero-point": -0.07, "spin–orbit": 0.01}, "dissociation_energy_of_TaF4(OiPr)⁺_into_these_in_ωB97M-V_eV": 0.08}, {"dissociative attachment": "e⁻ + TaF4(OiPr) → TaF4 + OiPr⁻", "eV": {"ωB97M-V": 2.97, "PBE0-D3(BJ)": 2.97, "r²SCAN-D4": 2.97, "B2GP-PLYP-D3(BJ)": 3.14}, "agreement": "They agree on its sign, and span 0.17 eV (6% of ωB97M-V's).", "of_which_eV": {"zero-point": -0.17, "spin–orbit": 0.01}, "dissociation_energy_of_TaF4(OiPr)⁻_into_these_in_ωB97M-V_eV": 3.79}]}], "notes": ["Some or all of the channels that give an ion of TaF4 are missing here, and they may need much less than those given."]}, "structures": [{"species": "TaF4(OiPr)", "spin": "singlet", "in_ωB97X-D3(BJ)": {"parts": [{"part": "Ta", "count": 1, "Hirshfeld_charge_e": 0.96}, {"part": "F", "count": 2, "distances_Å": {"Ta–F": 1.893}, "Hirshfeld_charge_e": -0.25}, {"part": "F", "count": 2, "distances_Å": {"Ta–F": 1.877}, "Hirshfeld_charge_e": -0.23}, {"part": "OiPr", "count": 1, "distances_Å": {"Ta–O": 1.82}, "Hirshfeld_charge_e": 0.01}], "angles_degrees": {"F–Ta–F": [86, 87, 137, 161], "F–Ta–O": [99, 100, 111, 112]}, "zero_point_energy_eV": 2.935, "atoms_Å": "Ta 0.000 0.000 0.000; F -1.171 -0.990 1.110; F -0.375 -1.288 -1.313; F 1.499 0.474 -1.049; F 1.123 0.138 1.497; C -2.336 2.710 -1.797; C -2.186 2.317 -0.337; C -3.374 1.553 0.222; O -1.008 1.502 -0.207; H -1.432 3.222 -2.158; H -3.194 3.389 -1.916; H -2.509 1.817 -2.419; H -1.988 3.212 0.276; H -4.274 2.186 0.192; H -3.566 0.647 -0.374; H -3.193 1.252 1.265"}}, {"species": "TaF4(OiPr)⁺", "spin": "doublet", "⟨S²⟩_in_ωB97M-V": 0.75, "starts_relaxed": {"by the learned potential": 28, "by DFT": 3}, "in_ωB97X-D3(BJ)": {"parts": [{"part": "Ta", "count": 1, "Hirshfeld_charge_e": 1.13, "Hirshfeld_spin": 0.02}, {"part": "F", "count": 2, "distances_Å": {"Ta–F": 1.84}, "Hirshfeld_charge_e": -0.16, "Hirshfeld_spin": 0.01}, {"part": "F", "count": 2, "distances_Å": {"Ta–F": 1.827}, "Hirshfeld_charge_e": -0.15, "Hirshfeld_spin": 0.0}, {"part": "OiPr", "count": 1, "distances_Å": {"Ta–O": 2.11}, "Hirshfeld_charge_e": 0.47, "Hirshfeld_spin": 0.96}], "angles_degrees": {"F–Ta–F": [94, 95, 99, 117, 118, 122], "F–Ta–O": [83, 88, 174]}, "zero_point_energy_eV": 2.863, "atoms_Å": "Ta 0.000 0.000 0.000; F -1.649 -0.765 -0.286; F 0.903 -1.304 -0.908; F 0.640 1.370 -1.040; F 0.753 -0.235 1.643; C -2.459 2.549 -0.942; C -2.176 2.360 0.529; C -3.453 1.679 1.317; O -1.162 1.544 0.846; H -1.585 3.011 -1.428; H -3.322 3.214 -1.082; H -2.681 1.589 -1.436; H -2.083 3.295 1.125; H -4.264 2.402 1.154; H -3.651 0.715 0.833; H -3.209 1.571 2.380"}}, {"species": "TaF4(OiPr)⁻", "spin": "doublet", "⟨S²⟩_in_ωB97M-V": 0.75, "starts_relaxed": {"by the learned potential": 28, "by DFT": 3}, "in_ωB97X-D3(BJ)": {"parts": [{"part": "Ta", "count": 1, "Hirshfeld_charge_e": 0.61, "Hirshfeld_spin": 0.83}, {"part": "F", "count": 2, "distances_Å": {"Ta–F": 1.94}, "Hirshfeld_charge_e": -0.32, "Hirshfeld_spin": 0.01}, {"part": "F", "count": 2, "distances_Å": {"Ta–F": 1.964}, "Hirshfeld_charge_e": -0.32, "Hirshfeld_spin": 0.04}, {"part": "OiPr", "count": 1, "distances_Å": {"Ta–O": 1.951}, "Hirshfeld_charge_e": -0.34, "Hirshfeld_spin": 0.07}], "angles_degrees": {"F–Ta–F": [85, 86, 95, 157], "F–Ta–O": [87, 116]}, "zero_point_energy_eV": 2.879, "atoms_Å": "Ta 0.000 0.000 0.000; F -0.459 0.053 1.884; F 0.350 -0.815 -1.752; F 1.855 -0.113 0.633; F -1.829 -0.582 -0.282; C 2.517 2.979 -0.954; C 1.646 1.914 -1.615; C 1.208 2.303 -3.025; O 0.494 1.701 -0.817; H 3.433 3.168 -1.541; H 1.957 3.925 -0.860; H 2.808 2.644 0.054; H 2.231 0.978 -1.679; H 2.080 2.468 -3.683; H 0.590 1.499 -3.452; H 0.610 3.229 -2.995"}}], "run_times": ["ωB97X-D3(BJ) relaxations of a neutral species, with its vibrations, and its single points in four functionals and with spin–orbit coupling, and its ions at that structure, its Hartree–Fock orbitals and its dipole in small fields, in PySCF, 2 runs (15 to 16 atoms): 1,002 to 1,065 s each on 8 vCPUs (AMD EPYC).", "search over the ions' shapes, conformers and spins, with the learned potential OrbMol-v2, 3 runs (11 to 16 atoms): 86 to 95 s each on 4 vCPUs (AMD EPYC).", "ωB97X-D3(BJ) relaxations of a cation, with its vibrations, and its single points in four functionals and with spin–orbit coupling, in PySCF, 2 runs (15 to 16 atoms): 785 to 2,464 s each on 8 vCPUs (AMD EPYC).", "ωB97X-D3(BJ) relaxations of an anion, with its vibrations, and its single points in four functionals and with spin–orbit coupling, in PySCF, 2 runs (15 to 16 atoms): 1,178 to 2,368 s each on 8 vCPUs (AMD EPYC).", "ωB97X-D3(BJ) relaxations of a neutral species, with its vibrations, and its single points in four functionals and with spin–orbit coupling, and its ions at that structure, its Hartree–Fock orbitals and its dipole in small fields, in PySCF, 2 runs (1 to 11 atoms): 14 to 657 s each on 4 vCPUs (AMD EPYC).", "ωB97X-D3(BJ) relaxations of a cation, with its vibrations, and its single points in four functionals and with spin–orbit coupling, in PySCF, 2 runs (1 to 11 atoms): 10 to 291 s each on 4 vCPUs (AMD EPYC).", "ωB97X-D3(BJ) relaxations of an anion, with its vibrations, and its single points in four functionals and with spin–orbit coupling, in PySCF, 2 runs (1 to 11 atoms): 13 to 451 s each on 4 vCPUs (AMD EPYC).", "ωB97X-D3(BJ) relaxations of a neutral species, with its vibrations, and its single points in four functionals and with spin–orbit coupling, in PySCF (5 atoms): 269 s on 4 vCPUs (AMD EPYC)."]}